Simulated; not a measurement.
{"formula": "CaY2Sb2", "space_group": "P4/mbm", "property": "electric field gradients and quadrupole couplings", "method": {"name": "r²SCAN+rVV10", "program": "dft", "known_error": "In our tests on 74 crystals, 83 quadrupole couplings of various elements lay typically 10% from the measured ones, and within 25% four times in five, though small ones can be far off."}, "notes": ["The gradients are for atoms at rest. Vzz is the tensor's principal value of largest size. A coupling is the size of eQVzz/h, for the isotope's tabulated quadrupole moment Q (Stone, IAEA, INDC(NDS)-0833, 2021).", "Spin–orbit coupling is left out, which can move the gradients at and beside Sb. In our tests it moved some heavy elements' by next to nothing, and Bi's in Bi₂Se₃ by over half."], "caution": "Some of these results are doubtful; see the notes after them.", "structure": {"cell": {"a": 8.278, "c": 4.165}, "sites": [["Ca", "2a", 0, 0, 0], ["Y", "4h", 0.153, 0.653, 0.5], ["Sb", "4g", 0.3502, 0.8502, 0]], "relaxed_in": "r²SCAN+rVV10", "starting_structure": "a calculated one from the Alexandria database"}, "values": {"sites": {"Ca": {"Vzz_1e21_V_per_m2": -1.01, "asymmetry": 0.0, "isotope": "43Ca", "quadrupole_coupling_size_MHz": 0.997, "highest_NQR_line_MHz": 0.214}, "Y": {"Vzz_1e21_V_per_m2": -3.88, "asymmetry": 1.0}, "Sb": {"Vzz_1e21_V_per_m2": 0.65, "asymmetry": 0.09, "Vzz_axis": "at right angles to c", "isotope": "121Sb", "quadrupole_coupling_size_MHz": 8.55, "highest_NQR_line_MHz": 2.56}}}, "ground_state": {"method": "r²SCAN+rVV10", "program": "dft", "energy_above_hull_meV_per_atom": 72, "magnetic_order": "none"}, "notes_on_the_results": {"notes": ["Among the atoms of Sb, Vzz lies along 2 different directions.", "By Löwdin's projections, Sb's p orbital along the axis of Vzz holds 1.29 electrons, and the two across it 1.34 each on average. These counts move charge from anions to cations, so they compare only between sites with like neighbours, and to about 0.03 electron. In our tests an imbalance of under 0.2 electron followed the gradient poorly.", "At Ca and Y, a coarser mesh of k-points may change the gradient by up to a quarter, or by 0.04 × 10²¹ V/m² where it is small.", "Where the asymmetry is near 1, Vzz's sign and axis say little."]}, "run_times": {"this_property": ["r²SCAN+rVV10 single point with electric field gradients, 2 runs (10 atoms): 12 s (648 k-points) and 18 s (1,372 k-points) on 16 vCPUs (AMD EPYC).", "r²SCAN+rVV10 single point (10 atoms, 300 k-points): 31 s on 4 vCPUs (AMD EPYC).", "Together these used 10 vCPU-minutes."]}}